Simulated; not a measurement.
{"formula": "Sc2Co2CuZn5", "space_group": "P4/mbm", "property": "electric field gradients and quadrupole couplings", "method": {"name": "r²SCAN", "program": "dft", "known_error": "In our tests on 74 crystals, none a known magnet or with a U, 83 quadrupole couplings lay typically 10% from the measured ones, but small ones can be far off, and in four salts with nearly degenerate d orbitals Fe's Mössbauer splittings were mostly 1.6 to 3 times too large."}, "notes": ["The gradients are for atoms at rest. Vzz is the tensor's principal value of largest size. A coupling is the size of eQVzz/h, for the isotope's tabulated quadrupole moment Q (Stone, IAEA, INDC(NDS)-0833, 2021). A site's number counts its element's sites in the structure's order.", "The gradients are those of the magnetic state, whose order, uneven filling of the orbitals or slight distortion can give a site a gradient or an asymmetry that the structure's symmetry forbids. Where it makes a site's atoms differ, the largest is given. An NQR line leaves out the hyperfine field of that order, which would split it.", "The remaining notes are on the crystal's structure and ground state.", "r²SCAN puts the magnetic metals Cr, Fe and Co too low in energy beside many of their compounds, so one that has been made can seem unstable, most of all where that element is among its competing phases.", "r²SCAN can give a metal moments that are too large, or that the real one lacks, and can choose the wrong order."], "caution": "Some of these results are doubtful; see the notes after them.", "structure": {"cell": {"a": 8.58, "c": 3.986}, "sites": [["Sc", "4g", 0.1752, 0.6752, 0], ["Co", "4g", 0.3819, 0.8819, 0], ["Cu", "2a", 0, 0, 0], ["Zn", "2c", 0, 0.5, 0.5], ["Zn", "8j", 0.0656, 0.2043, 0.5]], "relaxed_in": "r²SCAN", "starting_structure": "a calculated one from the Alexandria database"}, "values": {"sites": {"Sc": {"Vzz_1e21_V_per_m2": -4.3, "asymmetry": 0.42, "isotope": "45Sc", "quadrupole_coupling_size_MHz": 22.9, "highest_NQR_line_MHz": 4.81}, "Co": {"Vzz_1e21_V_per_m2": 2.83, "asymmetry": 0.04, "isotope": "59Co", "quadrupole_coupling_size_MHz": 28.8, "highest_NQR_line_MHz": 6.16}, "Cu": {"Vzz_1e21_V_per_m2": 1.05, "asymmetry": 0.0, "Vzz_axis": "along c", "isotope": "63Cu", "quadrupole_coupling_size_MHz": 5.56, "highest_NQR_line_MHz": 2.78}, "Zn1": {"Vzz_1e21_V_per_m2": -7.27, "asymmetry": 0.54, "isotope": "67Zn", "quadrupole_coupling_size_MHz": 21.5, "highest_NQR_line_MHz": 6.12}, "Zn2": {"Vzz_1e21_V_per_m2": -3.63, "asymmetry": 0.28, "isotope": "67Zn", "quadrupole_coupling_size_MHz": 10.7, "highest_NQR_line_MHz": 3.16}}}, "ground_state": {"method": "r²SCAN", "program": "dft", "energy_above_hull_meV_per_atom": 128, "magnetic_order": "antiferromagnetic", "kind_of_order_is_decided_in_this_method": false}, "notes_on_the_results": {"notes": ["At Cu, a coarser mesh of k-points changes the gradient by 6%.", "By Löwdin's projections, Cu's d orbitals hold 9.79 electrons, and dxy + dx²−y² − (dxz + dyz)/2 − dz² is +0.01, with z along the axis of Vzz. These counts move charge from anions to cations, so they compare only between sites with like neighbours, and to about 0.03 electron. A positive imbalance makes Vzz more positive, but uneven p orbitals, which aren't counted, often outweigh it.", "At Sc, Co, Zn1 and Zn2, a coarser mesh of k-points may change the gradient by up to a quarter, or by 0.04 × 10²¹ V/m² where it is small.", "The remaining notes are on the crystal's structure and ground state.", "The magnetic order is undecided, since the lowest states are too close to rank with confidence."]}, "run_times": {"this_property": ["r²SCAN single point with electric field gradients, 2 runs (40 atoms, spin-polarised): 2.6 min (180 k-points) and 4.0 min (96 k-points) on 16 vCPUs (Intel Xeon).", "r²SCAN single point (40 atoms, 144 k-points, spin-polarised): 3.2 min on 16 vCPUs (Intel Xeon).", "Together these used 2.7 vCPU-hours."]}}